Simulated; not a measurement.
{"formula": "CaGe2NbO7", "space_group": "C2", "property": "relaxed structure and formation energy", "method": {"name": "r²SCAN", "program": "dft", "known_error": "On oxides and halides in our tests, it missed measured formation enthalpies by 0.07 eV per atom and volumes by 1% on average. Its competing phases and elements may have used any of our builds. Put on one zero, their energies agreed within 0.13 meV per atom in nine of ten, but about one magnetic run in fifty ended in another state."}, "notes": ["A learned potential took the relaxation's first steps, and DFT finished it. No distortion of lower symmetry was looked for, except any that an order of spins or orbitals brings, so the crystal may be unstable against one.", "The hull is built from a list of measured and predicted phases of these elements, in the same method. Most of those were relaxed by a learned potential and then loosely by DFT, which in a few left the potential's cell as it was.", "In our tests the cohesive energies of 22 transition metals missed by 0.4 eV per atom on average, and a compound carries its elements' errors in proportion.", "A label such as O1 counts that element's sites, in the structure's order.", "Our list of phases has no other structure of this formula, so none was compared.", "r²SCAN can choose the wrong magnetic order, or give one to a crystal that really has none."], "caution": "Some of these results are doubtful; see the notes after them.", "structure": {"cell": {"a": 6.924, "b": 8.741, "c": 4.84, "beta": 100.25}, "sites": [["Ca", "2a", 0, 0, 0], ["Ge", "4c", 0.2214, 0.2833, 0.4213], ["Nb", "2a", 0, 0.6082, 0], ["O", "2b", 0, 0.2068, 0.5], ["O", "4c", 0.1113, 0.7926, 0.2665], ["O", "4c", 0.1919, 0.4535, 0.2333], ["O", "4c", 0.2234, 0.6332, 0.7972]], "relaxed_in": "r²SCAN", "before_relaxation": {"source": "a calculated one from the Alexandria database", "space_group": "C2", "cell": {"a": 6.992, "b": 8.841, "c": 4.921, "beta": 100.57}, "sites": [["Ca", "2a", 0, 0, 0], ["Ge", "4c", 0.2207, 0.2854, 0.42], ["Nb", "2a", 0, 0.6105, 0], ["O", "2b", 0, 0.208, 0.5], ["O", "4c", 0.1099, 0.7942, 0.2679], ["O", "4c", 0.191, 0.4573, 0.2356], ["O", "4c", 0.2259, 0.6359, 0.8011]]}}, "values": {"formation_energy_eV_per_atom": -2.377, "energy_above_hull_meV_per_atom": 105, "cohesive_energy_eV_per_atom": 5.66, "band_gap_eV": 0.83, "gap_is_direct": false, "least_direct_gap_eV": 0.89, "density_g_per_cm3": 4.5, "volume_Å3_per_atom": 13.1, "magnetic_order": "ferromagnetic", "kind_of_order_is_decided_in_this_method": true, "net_moment_μB_per_formula_unit": 1.0, "dimensions_of_bonding": 3, "is_polar": true, "nearest_neighbours_Å": {"Ge–O": 1.73, "Nb–O": 1.99, "Ca–O": 2.28}, "neighbours": {"Ca": "8 O (4 at 2.28 to 2.31, 2 at 2.62 and 2 at 3.02 Å)", "Ge": "4 O (1 at 1.73, 1 at 1.74 and 2 at 1.77 Å) [GeO₄ tetrahedron, angles 98 to 114°]", "Nb": "6 O (2 at 1.99, 2 at 2.08 and 2 at 2.12 Å) [NbO₆ octahedron, angles 81 to 106°]", "O1": "2 Ge at 1.77 Å (136° apart) and 2 Ca at 3.02 Å", "O2 and O4": "1 Ge at 1.73 to 1.77 Å, 1 Nb at 1.99 to 2.12 Å and 1 Ca at 2.28 to 2.31 Å", "O3": "1 Ge at 1.74 Å, 1 Nb at 2.08 Å (Ge–O–Nb 148°) and 1 Ca at 2.62 Å"}, "shortest_distances_of_other_pairs_Å": {"Ge–Ge": 3.29, "Ca–Ge": 3.39, "Ge–Nb": 3.41, "Ca–Nb": 3.42}, "lowest_mixture_of_other_formulas": [{"formula": "CaNb2O6", "space_group": "Pbcn", "share_of_atoms": 0.409, "formation_energy_eV_per_atom": -3.127, "structure_is_from": "the Materials Project"}, {"formula": "CaGe2O5", "space_group": "Pbam", "share_of_atoms": 0.364, "formation_energy_eV_per_atom": -2.285, "structure_is_from": "the Materials Project"}, {"formula": "GeO2", "space_group": "P4_2/mnm", "share_of_atoms": 0.204, "formation_energy_eV_per_atom": -1.818, "structure_is_from": "the Materials Project"}, {"formula": "Ge", "share_of_atoms": 0.023}], "energy_above_that_mixture_meV_per_atom": 105}, "notes_on_the_results": {"notes": ["Through its 8 O, Ca shares edges with 2 Ge and 3 Nb, and corners with 2 Ca and 6 Ge. Through its 4 O, Ge shares an edge with 1 Ca, and corners with 3 Ca, 1 Ge (Ge–O–Ge 136°) and 3 Nb. Through its 6 O, Nb shares edges with 3 Ca, and corners with 6 Ge.", "The formation energy is relative to fcc Ca, diamond Ge, bcc Nb and O₂ molecules.", "The CaGe₂O₅ in the mixture lies 2 meV per atom below a measured form, which is in space group P-1 (COD 8103645).", "The band gap is indirect, from a point near k = (0.78, 0, −0.35) to a point near k = (0.33, 0.52, 0.09). Both edges of the gap belong to the majority spin. The least direct gap within one spin lies at a point near k = (0.32, 0.45, 0.14). Here k is in the reciprocal axes of the conventional cell.", "Without a U, the gap in r²SCAN of a compound with moments on an open d shell can be several times too narrow."]}, "run_times": {"relaxation_and_ground_state": ["The learned potential PET-MAD, first guess at the structure, which DFT may not use (11 atoms): 13 s on 4 vCPUs (Intel Xeon).", "r²SCAN single point, 8 runs (11 atoms): from 14 s (144 k-points, light settings) to 29 s (160 k-points, spin-polarised, light settings) on 4 vCPUs (AMD EPYC), summing to 3.0 min.", "r²SCAN single point, 10 runs (spin-polarised): from 11 s (22 atoms, 72 k-points, light settings) to 62 s (44 atoms, 96 k-points) on 16 vCPUs (AMD EPYC), summing to 4.3 min.", "r²SCAN relaxation (11 atoms, 144 k-points, spin-polarised, 7 steps): 18 s on 16 vCPUs (AMD EPYC).", "r²SCAN single point with band energies, 3 runs (11 atoms, 384 k-points, spin-polarised): from 21 s (bands at 40 k-points) to 29 s (bands at 267 k-points) on 16 vCPUs (AMD EPYC), summing to 71 s.", "Together these used 1.8 vCPU-hours."]}}